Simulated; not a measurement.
{"formula": "RbIn2SnBr5", "space_group": "Cmc2_1", "property": "relaxed structure and formation energy", "method": {"name": "r²SCAN+rVV10", "program": "dft"}, "notes": ["The values with spin–orbit coupling rest on a further run, with no atom moved. All the others leave it out.", "The hull is built from a list of measured and predicted phases of these elements, in the same method. Most of those were relaxed by a learned potential and then loosely by DFT, which in a few left the potential's cell as it was.", "A label such as In1 counts that element's sites, in the structure's order.", "The formation energy is relative to bcc Rb, fcc In, grey Sn and solid Br₂.", "Our list of phases has no other structure of this formula, so none was compared.", "The gap of a halide in r²SCAN+rVV10 is typically 25 to 35% too narrow, by our tests."], "values": {"formation_energy_eV_per_atom": -0.968, "energy_above_hull_meV_per_atom": 117, "cohesive_energy_eV_per_atom": 2.86, "band_gap_eV": 2.11, "gap_is_direct": false, "least_direct_gap_eV": 2.21, "density_g_per_cm3": 4.01, "volume_Å3_per_atom": 38.34, "magnetic_order": "none", "formation_energy_with_spin_orbit_eV_per_atom": -0.959, "band_gap_with_spin_orbit_eV": 2.05, "least_direct_gap_with_spin_orbit_eV": 2.15, "dimensions_of_bonding": 3, "is_polar": true, "nearest_neighbours_Å": {"Sn–Br": 2.87, "In–Br": 3.1, "Rb–Br": 3.29}, "neighbours": {"Rb": "5 Br at 3.29 to 3.36 Å", "In1": "6 Br at 3.12 to 3.47 Å [InBr₆ octahedron, uneven bonds, angles 78 to 115°]", "In2": "6 Br at 3.10 to 3.50 Å [InBr₆ octahedron, uneven bonds, angles 78 to 116°]", "Sn": "6 Br at 2.87 to 3.11 Å [SnBr₆ octahedron, angles 87 to 94°]", "Br1": "4 In (2 at 3.12 and 2 at 3.28 Å) and 1 Rb at 3.29 Å", "Br2": "1 Sn at 2.87 Å, 2 In at 3.24 Å and 1 Rb at 3.35 Å", "Br3": "2 Sn at 2.98 Å (94° apart), 1 Rb at 3.36 Å and 1 In at 3.47 Å", "Br4": "2 Sn at 3.03 Å (92° apart) and 3 In (2 at 3.42 and 1 at 3.50 Å)", "Br5": "2 In at 3.10 and 3.23 Å, 1 Sn at 3.11 Å and 2 Rb at 3.32 Å"}, "lowest_mixture_of_other_formulas": [{"formula": "RbInBr3", "space_group": "P-3", "share_of_atoms": 0.556, "formation_energy_eV_per_atom": -1.4, "structure_is_by_analogy": true}, {"formula": "InBr3", "space_group": "C2/m", "share_of_atoms": 0.185, "formation_energy_eV_per_atom": -1.007, "structure_is_from": "the Materials Project"}, {"formula": "In7Br9", "space_group": "Pa-3", "share_of_atoms": 0.148, "formation_energy_eV_per_atom": -0.812, "structure_is_from": "the Materials Project"}, {"formula": "Sn", "share_of_atoms": 0.111}], "energy_above_that_mixture_meV_per_atom": 117}, "structure": {"cell": {"a": 4.358, "b": 19.054, "c": 16.622}, "sites": [["Rb", "4a", 0, 0.0628, 0], ["In", "4a", 0, 0.3506, 0.1696], ["In", "4a", 0, 0.4472, 0.7762], ["Sn", "4a", 0, 0.2441, 0.3843], ["Br", "4a", 0, 0.0319, 0.6652], ["Br", "4a", 0, 0.0954, 0.4116], ["Br", "4a", 0, 0.239, 0.0049], ["Br", "4a", 0, 0.2643, 0.7579], ["Br", "4a", 0, 0.4051, 0.3538]], "relaxed_in": "r²SCAN+rVV10", "before_relaxation": {"source": "a calculated one from the Alexandria database", "space_group": "Cmc2_1", "cell": {"a": 4.518, "b": 19.158, "c": 17.296}, "sites": [["Rb", "4a", 0, 0.0624, 0], ["In", "4a", 0, 0.3503, 0.1797], ["In", "4a", 0, 0.4482, 0.7771], ["Sn", "4a", 0, 0.2433, 0.3906], ["Br", "4a", 0, 0.0329, 0.6644], ["Br", "4a", 0, 0.0921, 0.4031], ["Br", "4a", 0, 0.2425, 0.0069], ["Br", "4a", 0, 0.2649, 0.7696], ["Br", "4a", 0, 0.4028, 0.3606]]}}, "notes_on_the_results": {"notes": ["DFT reaches this structure both by itself and after a learned potential has taken the relaxation's first steps. No distortion of lower symmetry was looked for, except any that an order of spins or orbitals brings, so the crystal may be unstable against one.", "Through its 6 Br, In1 shares faces with 1 In and 1 Sn, edges with 2 In, and corners with 4 In (In–Br–In 132 to 143°) and 4 Sn. Through its 6 Br, In2 shares a face with 1 In, edges with 2 In and 2 Sn, and corners with 4 In (In–Br–In 132 to 143°) and 1 Sn. Through its 6 Br, Sn shares a face with 1 In, edges with 2 In and 2 Sn, and corners with 5 In. That count leaves out Rb.", "No moments survive from a start with parallel spins.", "The band gap is indirect, from Γ to the zone-boundary point k = (0, 1, 0). The least direct gap lies at Γ. Here k is in the reciprocal axes of the conventional cell."], "on_the_method": {"known_error": "On compounds with a large volume per atom in our tests, it missed measured formation enthalpies by 0.06 eV per atom and volumes by 1.7% on average. Its competing phases and elements may have used any of our builds. Put on one zero, their energies agreed within 0.13 meV per atom in nine of ten, but about one magnetic run in fifty ended in another state."}}, "run_times": {"relaxation_and_ground_state": ["The learned potential PET-MAD, first guess at the structure, which DFT may not use (18 atoms): 15 s on 4 vCPUs (AMD EPYC).", "r²SCAN+rVV10 single point, 2 runs (18 atoms, 20 k-points, spin-polarised): 9 s each on 16 vCPUs (AMD EPYC).", "r²SCAN+rVV10 single point (18 atoms, 10 k-points): 10 s on 4 vCPUs (AMD EPYC).", "r²SCAN+rVV10 relaxation, 4 runs (18 atoms): from 7 s (10 k-points, 4 steps) to 17 s (20 k-points, 9 steps) on 16 vCPUs, summing to 49 s.", "r²SCAN+rVV10 single point with band energies, 2 runs (18 atoms, 20 k-points): 6 s (bands at 8 k-points) and 8 s (bands at 28 k-points) on 16 vCPUs (AMD EPYC).", "r²SCAN+rVV10+SOC single point with band energies (18 atoms, 10 k-points, bands at 11 k-points): 14 s on 16 vCPUs (AMD EPYC).", "Together these used 27 vCPU-minutes."]}}